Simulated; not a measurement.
{"formula": "MgCd2Te3", "space_group": "Cc", "property": "point defect", "of": {"defect": "Cd on Mg's site"}, "method": {"name": "DD-RSH-CAM supercell at one k-point, with the atoms held where r²SCAN+rVV10 left them after a search in PBEsol, and corrected for its size", "program": "VASP 6.6.1, with our DFT code for the band gap and the permittivities, and pydefect 0.10.1 for the correction", "known_error": "This sort of defect wasn't checked systematically, but donors' levels deeper than 0.1 eV were 0.4 eV from measured ones on average, and anion vacancies' 0.2 eV."}, "notes": ["Charges from +2 to −2 were calculated, in a supercell of 48 atoms whose images lie 12.1 Å apart. There, at one mean-value k-point, away from Γ, VASP relaxed 16 defect structures with PBEsol, and then, with r²SCAN+rVV10, the best at each charge that the defect held. A relaxation stops, often at its first step in the second functional, once it is predicted to gain under 4 meV more in the first or 8 meV in the second, and that gain is counted. One that runs out of steps may have up to 50 meV left. The size correction (after Kumagai and Oba) uses a static permittivity of 9.1 to 9.2 by axis.", "An electron that might trap itself beside it wasn't sought. Only the nearest neighbours are listed, so longer bonds may be left out.", "The remaining notes are on the crystal's structure and ground state.", "The gap in r²SCAN+rVV10 is typically 20 to 30% too narrow, by our tests.", "With spin–orbit coupling a gap in r²SCAN+rVV10 is usually too narrow, so it needn't be nearer the real one than the gap without."], "structure": {"cell": {"a": 7.946, "b": 13.766, "c": 7.953, "beta": 109.47}, "sites": [["Mg", "4a", 0, 0.0829, 0], ["Cd", "4a", 0.0007, 0.2493, 0.5018], ["Cd", "4a", 0.0013, 0.4166, 0.0012], ["Te", "4a", 0.3715, 0.0836, 0.1244], ["Te", "4a", 0.3776, 0.2522, 0.6251], ["Te", "4a", 0.3784, 0.4189, 0.1291]], "relaxed_in": "r²SCAN+rVV10", "starting_structure": "a calculated one from the Alexandria database"}, "values": {"host_band_gap_eV": 2.63, "stable_charges": [0], "transition_levels": []}, "ground_state": {"method": "r²SCAN+rVV10", "program": "our DFT code", "energy_above_hull_meV_per_atom": 2, "magnetic_order": "none"}, "notes_on_the_results": {"notes": ["VASP then ran DD-RSH-CAM on two of the defect's structures and on the perfect cell, with the atoms held. Those are the states that were stable in r²SCAN or might become so, and the hybrid hasn't tested any other charge. The valence-band top is the perfect cell's highest level, moved by r²SCAN's step from its k-point to the true top, and the gap of 2.6 eV is DD-RSH-CAM's by our DFT code. These values leave out spin–orbit coupling, which narrows the ground state's gap by 0.26 eV. DD-RSH-CAM's share of exact exchange falls from 100% at short range to 16% at long range, which is the inverse of the crystal's electronic permittivity, and is half way between at 0.4 Å.", "The defect is neutral at every Fermi level, with no level found in the gap. No positive state was found to be stable in the gap (though the crossing (+2/0) lies only 0.16 eV inside the valence band). No negative state was found to be stable in the gap.", "Counting from the valence-band top, the study from r²SCAN+rVV10's energies, in HSE06's gap of 2.1 eV, has no level in the gap.", "At a charge of 0, it has 4 Te at 2.83 Å, where Mg had 4 Te at 2.78 Å."]}, "run_times": {"this_property": ["Our DFT code, r²SCAN DFPT permittivity and Born charges with their ground state (12 atoms, 36 k-points, 180-point k-mesh for the density and further k-points of its own for the field's response): 9 s on one H100 GPU.", "Our DFT code, RPA@r²SCAN dielectric matrix at one q-point with its ground state (12 atoms, 1 k-point, 1,711 empty bands, 150 eV screening cutoff): 38 s on 16 vCPUs (Intel Xeon).", "Our DFT code, DD-RSH-CAM single point (12 atoms, 3×3×3 k-mesh): 93 s on 16 vCPUs (AMD EPYC).", "Our DFT code, r²SCAN single point, 2 runs (12 atoms): 16 s (3×3×3 k-mesh) and 43 s (96 k-points) on 4 vCPUs (Intel Xeon 6975P-C).", "Our DFT code, r²SCAN single point with band energies, 3 runs (12 atoms): from 18 s (3×3×3 k-mesh, bands at 5 k-points) to 40 s (3×3×3 k-mesh, bands at 80 k-points) on 4 vCPUs, summing to 88 s.", "Our DFT code, HSE06 single point (12 atoms, 3×3×3 k-mesh): 2.4 min on 16 vCPUs (AMD EPYC).", "Our DFT code, r²SCAN DFPT Γ-point phonons, permittivity and Born charges with their ground state (12 atoms, 36 k-points, 180-point k-mesh for the density and further k-points of its own for the field's response): 11 s on one H100 GPU.", "pydefect, finite-size charge corrections, 14 runs: 2 to 3 s each on 4 vCPUs (AMD EPYC), summing to 38 s.", "Its runs, timed or not, include those on the perfect crystal, and the semilocal search for the defect's structures."]}}